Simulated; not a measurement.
{"subject": "A step of wet etching: the Si–H bond of Si(SiH₃)F₂–H, attacked in water by OH⁻ with N(CH₃)₄⁺, with 3 further water molecules", "context": "The cluster is a free molecule that stands for one site of silicon, with no lattice to hold it. The etchant is met in concentrated TMAH. Clusters and etchants are crossed systematically, so this needn't be a workable etch, and one step's rate isn't a film's etch rate.", "cluster_smiles": "F[Si:1](F)([SiH3])[H:2]", "etchant_smiles": "[OH-:3].C[N+](C)(C)C", "numbered_atoms": "1 is the centre, 2 leaves it, and 3 or an atom like it attacks. Protons on N, O, S and halogens are free to move, so the names are of the starting forms.", "total_charge": 0, "method": {"search": "A learned potential (OrbMol-v2), with a correction for the solvent that we fitted to DFT, searched at random for the complexes, intermediates and saddles, with protons passing directly or by way of the other molecules. It kept only paths on which the named etchant breaks the named bond, though a water may bind the centre too, and which leave the cluster's other bonds whole. So an attack by another of the molecules, on another bond or on a capping group may be faster. Most of that search ran on a quicker network that we taught to copy the potential, which then refined the lowest. All structures are closed shells, so no path by way of radicals, or of the solid's own electrons and holes, was searched.", "structures_and_vibrations": "B3LYP-D4 in PySCF, in a C-PCM continuum of water with SMD's radii (but at least 2 Å for metals), then converged the lowest candidates, followed each saddle downhill to both its ends by relaxations in short steps, and gave the vibrations, by differences of its forces. Its basis is def2-SVP on H to F, and def2-TZVP on heavier atoms without the main groups' f functions, with diffuse functions on N, chalcogens and halogens. Every structure, vibration and energy here is from DFT or beyond. ", "energies": "Final energies are single points by PySCF, in the def2-TZVPD basis with density fitting, in SMD's continuum of water at 25 °C, with SMD18's radii for Br and I and at least 2 Å for each metal. Elements past Kr have def2's scalar-relativistic core potentials, and there is no other relativity, no spin–orbit coupling and no counterpoise correction. The second continuum is C-PCM, with 1.2 times the van der Waals radii (1.32 Å for H, and at least 2.4 Å for metals) and no surface tensions. The values in a vacuum are on the same structures. There most ions with two or more negative charges don't bind their last electrons, which only the basis holds in. CCSD(T) is a composite estimate of its basis limit in a vacuum, with ωB97M-V's solvation energy added: Hartree–Fock in quadruple zeta, MP2's correlation extrapolated from triple and quadruple zeta (both by PySCF), and Psi4's DLPNO-CCSD(T) less its local MP2 in triple zeta, with its normal cut-offs, but for a tight one on pairs and looser ones on triples. The bases are jun-cc-pV(n+d)Z for H, B to F and Al to Cl, cc-pwCVnZ for the d block, and aug-cc-pwCVnZ less its highest diffuse shell for the heavier p block, with core potentials from Cu on. The d block's outer cores and the heavier p block's d shells are correlated, and other cores are frozen. On 14 small reactions of ours, the local approximation was 0.014 eV (0.6% of their mean size) from canonical CCSD(T) on average, and at most 0.04 eV (3%), and bound every complex a little too weakly.", "charges_and_bond_orders": "Charges, Wiberg's bond orders (both in intrinsic atomic orbitals) and frontier levels are ωB97M-V's in SMD. Atoms are numbered by their lines in that point's own structure, and angles are in degrees.", "free_energies": "A free energy adds to each method's energy the zero-point and thermal terms of a rigid rotor and harmonic oscillator, with Grimme's free-rotor entropy for soft modes, at 1 mol/L. Each state is the lowest arrangement that was found for it, with no symmetry number or entropy of conformers, so values are for one bond. Changes of conformer and of hydrogen bonds, the moves of protons away from an intermediate's centre or within the reactants' and products' complexes, and a metal's uptake of water are all taken to be fast.", "barriers_and_rates": "The barrier is the largest rise in free energy along the path, from the separate reactants, their complex, or any intermediate that is reached before that rise's top. B3LYP-D4, with estimated thermal terms, judges which minima off the path are so reached. But where such a minimum seemed deep enough to raise the barrier, and its way in lay within about 30 kJ/mol of that top, ωB97M-V at 25 °C settles it for all methods. Every method's barrier is along the path that is lowest by ωB97M-V, which needn't be its own lowest. Rates are Eyring's, with no tunnelling or recrossing. The continuum is that of pure water at 25 °C at every temperature, which is a rough stand-in for a hot or concentrated bath, and its own entropy is counted in the energy. Bringing molecules together costs a gas's entropy here, so a barrier from the separate reactants probably grows too fast with temperature, by roughly 15 kJ/mol in 100 K, and these rates give no reliable activation energy."}, "known_errors": "These calculations missed their check against measurements, in every method. On 31 measured rates of molecules in water, ωB97M-V's barriers are 13 kJ/mol (17%) off on average, which is over a hundredfold in rate. It orders 49 of 53 clearly different pairs of molecules' rates rightly, but its differences are about as far off as the measured ones are large. Against 19 etch rates of Si, Ge and their compounds, each taken as one site's barrier, it's 27 kJ/mol (30%) off, and orders only 16 of 21 clear pairs rightly, so it doesn't predict selectivities. Its 22 activation energies are 30 kJ/mol (51%) too low on average. No molecule tested an oxidation, fluoride's attack on Si, or any bond of Si or Ge but Si–O, and nothing tested HfO₂, ZrO₂, a low-k film or any III–V compound but AlN. For Si–Si and Si–H bonds, ωB97M-V's barriers are 4 kJ/mol (5%) off on average against five etch rates of silicon, in baths with no oxidant. Water's own path also runs in such a bath, so a barrier above water's doesn't mean that this etchant slows the step. In our own tests, three new searches in place of the one, with an earlier and less thorough way of following them up, moved 102 barriers by 4 kJ/mol (6%) on average, 13 of them by over 10, and by at most 26. Converging and vibrating the structures again in a triple-zeta basis on every atom moved 21 smaller cases' barriers by 1.2 kJ/mol (1.4%) on average, and by at most 4. The forces leave out the grid's response. Adding it, on a finer grid, moved 34 structures' free energies by 0.3 kJ/mol on average (0.4% of a typical barrier), and by at most 3.", "separate_reactants": {"about": "The zero of every level is the cluster alone at 1 mol/L, and the etchant together with its waters at 1 mol/L, each in the continuum. That leaves out the coming together of C₄H₁₂N⁺ and OH⁻ from a dilute bath, whose free energy is +6 kJ/mol by ωB97M-V at 1 mol/L, from three waters round each.", "cluster": {"centre": "Si2", "centre's_charge": 1.35, "centre's_neighbours": [{"atoms": "Si2–H5", "group": "H, which leaves", "length_ang": 1.476, "bond_order": 0.89, "charge": -0.18}, {"atoms": "Si2–F1", "group": "F", "length_ang": 1.621, "bond_order": 0.63, "charge": -0.59, "hydrogen_bonds_accepted": 0, "angle_from_the_leaving_atom": 107}, {"atoms": "Si2–F3", "group": "F", "length_ang": 1.621, "bond_order": 0.63, "charge": -0.59, "hydrogen_bonds_accepted": 0, "angle_from_the_leaving_atom": 107}, {"atoms": "Si2–Si4", "group": "SiH₃", "length_ang": 2.346, "bond_order": 0.95, "charge": 0.35, "angle_from_the_leaving_atom": 119}], "highest_filled_eV": -10.514, "lowest_empty_eV": 1.002}, "etchant_with_its_waters": {"molecules": "C₄H₁₂N⁺ + OH⁻ + 3 H₂O", "highest_filled_eV": -9.823}}, "mechanism": "associative: the centre takes a new group, and the bond breaks afterwards", "lowest_path_found": [{"point": "the reactants' complex", "molecules": "C₄H₁₂N⁺ + Si₂H₄F₂ + OH⁻ + 3 H₂O", "free_energy_at_25_C_kJ_per_mol": {"ωB97M-V": 27.0, "PBE0-D3(BJ)": 26.5, "r²SCAN-D4": 25.9, "LC-ωPBE-D3(BJ)": 27.7, "ωB97M-V in C-PCM": 34.2}, "energy_without_thermal_terms_by_ωB97M-V_kJ_per_mol": -21.7, "centre": "Si2", "centre's_charge": 1.33, "centre's_neighbours": [{"atoms": "Si2–H5", "group": "H, which leaves", "length_ang": 1.476, "bond_order": 0.89, "charge": -0.17}, {"atoms": "Si2–F1", "group": "F", "length_ang": 1.623, "bond_order": 0.62, "charge": -0.57, "hydrogen_bonds_accepted": 0, "angle_from_the_leaving_atom": 106}, {"atoms": "Si2–F3", "group": "F", "length_ang": 1.623, "bond_order": 0.62, "charge": -0.58, "hydrogen_bonds_accepted": 0, "angle_from_the_leaving_atom": 106}, {"atoms": "Si2–Si4", "group": "SiH₃", "length_ang": 2.349, "bond_order": 0.95, "charge": 0.34, "angle_from_the_leaving_atom": 118}]}, {"point": "held point 1", "what": "No lower saddle was found for this part, in which Si2–O12 forms and H31 moves from O12 to O13. In its place this is the structure relaxed with Si2–O12 held apart, from which DFT falls to the bonded side when it's let go.", "force_left_on_that_bond_eV_per_ang": 0.14, "free_energy_at_25_C_kJ_per_mol": {"ωB97M-V": 28.7, "PBE0-D3(BJ)": 30.3, "r²SCAN-D4": 28.7, "LC-ωPBE-D3(BJ)": 31.5, "ωB97M-V in C-PCM": 31.0}, "energy_without_thermal_terms_by_ωB97M-V_kJ_per_mol": -24.8, "centre": "Si2", "centre's_charge": 1.33, "centre's_neighbours": [{"atoms": "Si2–H5", "group": "H, which leaves", "length_ang": 1.473, "bond_order": 0.89, "charge": -0.17}, {"atoms": "Si2–F1", "group": "F", "length_ang": 1.624, "bond_order": 0.62, "charge": -0.59, "hydrogen_bonds_accepted": 0, "angle_from_the_leaving_atom": 106}, {"atoms": "Si2–F3", "group": "F", "length_ang": 1.626, "bond_order": 0.62, "charge": -0.58, "hydrogen_bonds_accepted": 1, "angle_from_the_leaving_atom": 107}, {"atoms": "Si2–Si4", "group": "SiH₃", "length_ang": 2.348, "bond_order": 0.95, "charge": 0.36, "angle_from_the_leaving_atom": 120}, {"atoms": "Si2–O12", "group": "OH₂", "length_ang": 3.365, "bond_order": 0, "charge": -0.85, "hydrogen_bonds_accepted": 0, "angle_from_the_leaving_atom": 69}]}, {"point": "intermediate 1", "what": "an adduct", "molecules": "Si₂H₅OF₂⁻ + C₄H₁₂N⁺ + 3 H₂O", "free_energy_at_25_C_kJ_per_mol": {"ωB97M-V": -63.9, "PBE0-D3(BJ)": -56.1, "r²SCAN-D4": -56.7, "LC-ωPBE-D3(BJ)": -60.9, "ωB97M-V in C-PCM": -71.1}, "energy_without_thermal_terms_by_ωB97M-V_kJ_per_mol": -134.1, "centre": "Si2", "centre's_charge": 1.32, "centre's_neighbours": [{"atoms": "Si2–H5", "group": "H, which leaves", "length_ang": 1.487, "bond_order": 0.85, "charge": -0.23}, {"atoms": "Si2–F1", "group": "F", "length_ang": 1.763, "bond_order": 0.44, "charge": -0.68, "hydrogen_bonds_accepted": 0, "angle_from_the_leaving_atom": 90}, {"atoms": "Si2–F3", "group": "F", "length_ang": 1.765, "bond_order": 0.43, "charge": -0.65, "hydrogen_bonds_accepted": 1, "angle_from_the_leaving_atom": 90}, {"atoms": "Si2–Si4", "group": "SiH₃", "length_ang": 2.359, "bond_order": 0.9, "charge": 0.26, "angle_from_the_leaving_atom": 122}, {"atoms": "Si2–O6", "group": "OH", "length_ang": 1.697, "bond_order": 0.67, "charge": -0.87, "hydrogen_bonds_accepted": 1, "angle_from_the_leaving_atom": 117}]}, {"point": "held point 2", "what": "No lower saddle was found for this part, in which Si2–H5 breaks. In its place this is the structure relaxed with Si2–H5 held apart, from which DFT falls to the bonded side when it's let go.", "force_left_on_that_bond_eV_per_ang": 0.06, "free_energy_at_25_C_kJ_per_mol": {"ωB97M-V": -0.2, "PBE0-D3(BJ)": -0.5, "r²SCAN-D4": -8.5, "LC-ωPBE-D3(BJ)": 6.8, "ωB97M-V in C-PCM": -3.6}, "energy_without_thermal_terms_by_ωB97M-V_kJ_per_mol": -51.0, "note": "By ωB97M-V, with the thermal terms, it lies under a neighbouring minimum, and so is no barrier from that side.", "centre": "Si2", "centre's_charge": 1.6, "centre's_neighbours": [{"atoms": "Si2–H5", "group": "H, which leaves", "length_ang": 3.018, "bond_order": 0.05, "charge": -0.52}, {"atoms": "Si2–F1", "group": "F", "length_ang": 1.626, "bond_order": 0.6, "charge": -0.58, "hydrogen_bonds_accepted": 1, "angle_from_the_leaving_atom": 80}, {"atoms": "Si2–F3", "group": "F", "length_ang": 1.624, "bond_order": 0.61, "charge": -0.59, "hydrogen_bonds_accepted": 0, "angle_from_the_leaving_atom": 173}, {"atoms": "Si2–Si4", "group": "SiH₃", "length_ang": 2.334, "bond_order": 0.92, "charge": 0.31, "angle_from_the_leaving_atom": 64}, {"atoms": "Si2–O6", "group": "OH", "length_ang": 1.615, "bond_order": 0.83, "charge": -0.93, "hydrogen_bonds_accepted": 0, "angle_from_the_leaving_atom": 82}]}, {"point": "intermediate 2", "what": "an intermediate with the bond broken and a new group on the centre", "molecules": "Si₂H₄OF₂ + C₄H₁₂N⁺ + H⁻ + 3 H₂O", "free_energy_at_25_C_kJ_per_mol": {"ωB97M-V": 2.1, "PBE0-D3(BJ)": 0.0, "r²SCAN-D4": -7.6, "LC-ωPBE-D3(BJ)": 7.8, "ωB97M-V in C-PCM": -9.8}, "energy_without_thermal_terms_by_ωB97M-V_kJ_per_mol": -50.6, "centre": "Si2", "centre's_charge": 1.64, "centre's_neighbours": [{"atoms": "Si2–H5", "group": "H, which leaves", "length_ang": 5.518, "bond_order": 0, "charge": -0.63}, {"atoms": "Si2–F1", "group": "F", "length_ang": 1.621, "bond_order": 0.61, "charge": -0.59, "hydrogen_bonds_accepted": 0, "angle_from_the_leaving_atom": 101}, {"atoms": "Si2–F3", "group": "F", "length_ang": 1.62, "bond_order": 0.62, "charge": -0.59, "hydrogen_bonds_accepted": 0, "angle_from_the_leaving_atom": 138}, {"atoms": "Si2–Si4", "group": "SiH₃", "length_ang": 2.337, "bond_order": 0.92, "charge": 0.3, "angle_from_the_leaving_atom": 95}, {"atoms": "Si2–O6", "group": "OH", "length_ang": 1.602, "bond_order": 0.86, "charge": -0.95, "hydrogen_bonds_accepted": 0, "angle_from_the_leaving_atom": 30}]}, {"point": "saddle 1", "what": "Between the two ends of its descents, H18 moves from O6 to O13 and H34 moves from O13 to H5.", "unstable_mode_per_cm": "1186i", "that_mode_mostly_changes": ["H5–H34", "O13–H34"], "free_energy_at_25_C_kJ_per_mol": {"ωB97M-V": -0.1, "PBE0-D3(BJ)": -7.4, "r²SCAN-D4": -19.6, "LC-ωPBE-D3(BJ)": 3.0, "ωB97M-V in C-PCM": -8.4}, "energy_without_thermal_terms_by_ωB97M-V_kJ_per_mol": -39.4, "note": "By ωB97M-V, with the thermal terms, it lies under a neighbouring minimum, and so is no barrier from that side.", "centre": "Si2", "centre's_charge": 1.62, "centre's_neighbours": [{"atoms": "Si2–H5", "group": "H, which leaves", "length_ang": 5.231, "bond_order": 0, "charge": -0.51}, {"atoms": "Si2–F1", "group": "F", "length_ang": 1.626, "bond_order": 0.61, "charge": -0.59, "hydrogen_bonds_accepted": 0, "angle_from_the_leaving_atom": 138}, {"atoms": "Si2–F3", "group": "F", "length_ang": 1.628, "bond_order": 0.6, "charge": -0.59, "hydrogen_bonds_accepted": 0, "angle_from_the_leaving_atom": 101}, {"atoms": "Si2–Si4", "group": "SiH₃", "length_ang": 2.338, "bond_order": 0.91, "charge": 0.29, "angle_from_the_leaving_atom": 97}, {"atoms": "Si2–O6", "group": "OH", "length_ang": 1.586, "bond_order": 0.93, "charge": -1.0, "hydrogen_bonds_accepted": 0, "angle_from_the_leaving_atom": 28}], "other_changing_bonds": [{"atoms": "H5–H34", "length_ang": 1.135, "bond_order": 0.41}, {"atoms": "O6–H18", "length_ang": 1.139, "bond_order": 0.48}, {"atoms": "O13–H18", "length_ang": 1.288, "bond_order": 0.36}, {"atoms": "O13–H34", "length_ang": 1.142, "bond_order": 0.49}], "other_imaginary_modes_counted_as_real_per_cm": ["17i"]}, {"point": "the products' complex", "molecules": "Si₂H₅O₂F₂⁻ + C₄H₁₂N⁺ + H₂ + 2 H₂O", "free_energy_at_25_C_kJ_per_mol": {"ωB97M-V": -149.9, "PBE0-D3(BJ)": -132.6, "r²SCAN-D4": -145.5, "LC-ωPBE-D3(BJ)": -142.1, "ωB97M-V in C-PCM": -161.0}, "energy_without_thermal_terms_by_ωB97M-V_kJ_per_mol": -197.6, "centre": "Si2", "centre's_charge": 1.6, "centre's_neighbours": [{"atoms": "Si2–H5", "group": "H₂, which leaves", "length_ang": 4.328, "bond_order": 0, "charge": 0.0}, {"atoms": "Si2–F1", "group": "F", "length_ang": 1.759, "bond_order": 0.44, "charge": -0.64, "hydrogen_bonds_accepted": 1}, {"atoms": "Si2–F3", "group": "F", "length_ang": 1.738, "bond_order": 0.46, "charge": -0.66, "hydrogen_bonds_accepted": 0}, {"atoms": "Si2–Si4", "group": "SiH₃", "length_ang": 2.352, "bond_order": 0.87, "charge": 0.25}, {"atoms": "Si2–O6", "group": "OH", "length_ang": 1.691, "bond_order": 0.67, "charge": -0.87, "hydrogen_bonds_accepted": 1}, {"atoms": "Si2–O13", "group": "OH", "length_ang": 1.68, "bond_order": 0.71, "charge": -0.92, "hydrogen_bonds_accepted": 0}], "imaginary_modes_counted_as_real_per_cm": ["39i"]}], "barrier": {"at_25_C_kJ_per_mol": {"ωB97M-V": 66.0, "PBE0-D3(BJ)": 56.0, "r²SCAN-D4": 49.1, "LC-ωPBE-D3(BJ)": 68.7, "ωB97M-V in C-PCM": 67.5}, "range_over_the_methods_kJ_per_mol": 19.6, "that_range_as_percent_of_ωB97M-V's_barrier": 30, "by_ωB97M-V_it_runs": "from intermediate 1 to intermediate 2", "its_parts_by_ωB97M-V_kJ_per_mol": {"energy_in_a_vacuum": 61.8, "the_continuum": 21.8, "zero_point_energy": -16.4, "thermal_enthalpy": -0.6, "minus_T_times_entropy": -0.6}, "the_same_rise_by_the_structures'_B3LYP-D4_kJ_per_mol": 71.6}, "rates": [{"celsius": 25, "barrier_by_ωB97M-V_kJ_per_mol": 66.0, "log10_of_the_rate_per_second_with_1_mol_per_L_of_etchant_with_its_parts_together": {"ωB97M-V": 1.2, "PBE0-D3(BJ)": 3.0, "r²SCAN-D4": 4.2, "LC-ωPBE-D3(BJ)": 0.8, "ωB97M-V in C-PCM": 1.0}}, {"celsius": 80, "barrier_by_ωB97M-V_kJ_per_mol": 66.0, "log10_of_the_rate_per_second_with_1_mol_per_L_of_etchant_with_its_parts_together": {"ωB97M-V": 3.1, "PBE0-D3(BJ)": 4.6, "r²SCAN-D4": 5.6, "LC-ωPBE-D3(BJ)": 2.7, "ωB97M-V in C-PCM": 2.9}}], "another_path": {"mechanism": "associative: the centre takes a new group, and the bond breaks afterwards", "points": ["the reactants' complex", "held point 1", "intermediate 1", {"point": "saddle 2", "what": "Between the two ends of its descents, Si2–H5 breaks, H32 moves from O12 to H5, H35 moves from O14 to O6 and H36 moves from O6 to O12.", "unstable_mode_per_cm": "638i", "that_mode_mostly_changes": ["O12–H32", "H5–H32"], "free_energy_at_25_C_kJ_per_mol": {"ωB97M-V": 12.4, "PBE0-D3(BJ)": 4.6, "r²SCAN-D4": -8.4, "LC-ωPBE-D3(BJ)": 14.8, "ωB97M-V in C-PCM": 4.6}, "energy_without_thermal_terms_by_ωB97M-V_kJ_per_mol": -42.7, "centre": "Si2", "centre's_charge": 1.54, "centre's_neighbours": [{"atoms": "Si2–H5", "group": "H₂, which leaves", "length_ang": 2.058, "bond_order": 0.2, "charge": -0.3}, {"atoms": "Si2–F1", "group": "F", "length_ang": 1.657, "bond_order": 0.55, "charge": -0.62, "hydrogen_bonds_accepted": 0, "angle_from_the_leaving_atom": 173}, {"atoms": "Si2–F3", "group": "F", "length_ang": 1.633, "bond_order": 0.59, "charge": -0.6, "hydrogen_bonds_accepted": 0, "angle_from_the_leaving_atom": 80}, {"atoms": "Si2–Si4", "group": "SiH₃", "length_ang": 2.328, "bond_order": 0.92, "charge": 0.32, "angle_from_the_leaving_atom": 73}, {"atoms": "Si2–O14", "group": "OH", "length_ang": 1.626, "bond_order": 0.8, "charge": -0.93, "hydrogen_bonds_accepted": 0, "angle_from_the_leaving_atom": 89}], "other_changing_bonds": [{"atoms": "H5–H32", "length_ang": 0.963, "bond_order": 0.52}, {"atoms": "O12–H32", "length_ang": 1.306, "bond_order": 0.35}]}, "the products' complex"], "barrier_at_25_C_kJ_per_mol": {"ωB97M-V": 76.3, "PBE0-D3(BJ)": 60.6, "r²SCAN-D4": 48.3, "LC-ωPBE-D3(BJ)": 75.7, "ωB97M-V in C-PCM": 75.7}}, "net_reaction": {"about": "That bond's reaction with the neutral reagent, between separate molecules in the continuum with no explicit water, each at 1 mol/L but for water, which is pure. Against eight measured equilibria, ωB97M-V's net reactions are 28 kJ/mol (109%) too favourable for the four in which HF replaces a borate's OH, and 6 (47%) off on average for the rest.", "smiles": "F[SiH](F)[SiH3] + O >> O[Si](F)(F)[SiH3] + [H][H]", "free_energy_at_25_C_kJ_per_mol": {"ωB97M-V": -97.5, "PBE0-D3(BJ)": -89.7, "r²SCAN-D4": -102.9, "LC-ωPBE-D3(BJ)": -93.2, "CCSD(T)": -96.3, "ωB97M-V in C-PCM": -105.3}, "energy_without_thermal_terms_by_ωB97M-V_kJ_per_mol": -83.4}, "other_saddles_or_held_points": {"about": "These are the structures' own B3LYP-D4 energies, with no thermal terms, above the reactants' complex. None is on the paths above.", "list": [{"between": ["intermediate 1", "an adduct"], "is_a_saddle": true, "energy_kJ_per_mol": -23.0, "changing_bonds_ang": ["O–H 1.05", "O–H 1.30", "O–H 1.48", "O–H 1.15"]}, {"between": ["the reactants' complex", "an adduct"], "is_a_saddle": false, "energy_kJ_per_mol": -0.7, "changing_bonds_ang": ["Si–O 3.37"]}]}, "starts_in_the_search": 8068, "doubts": ["Some of these results are doubtful; see the notes after them."], "series": ["Si–H, with F or SiH₃ on the centre, in which what changes is the number of SiH₃ groups on the centre", "Si(SiH₃)–H, with H or F on the centre, in which what changes is the number of F groups on the centre", "Si(SiH₃)F₂–H with each etchant"], "structures_ang": {"the separate cluster": ["F 0.744 1.172 1.769", "Si -0.167 1.025 0.436", "F 0.447 2.118 -0.592", "Si 0.087 -1.126 -0.465", "H -1.520 1.492 0.795", "H -0.664 -1.192 -1.743", "H 1.530 -1.375 -0.700", "H -0.457 -2.113 0.500"], "the reactants' complex": ["F -1.217 -2.024 2.025", "Si 0.172 -2.455 2.747", "F 0.683 -3.728 1.881", "Si 1.746 -0.716 2.641", "H -0.197 -2.976 4.078", "O 1.009 -1.496 -1.412", "C 0.482 2.406 -0.068", "N -0.962 2.054 -0.263", "C -1.194 1.673 -1.695", "C -1.317 0.898 0.622", "C -1.816 3.235 0.086", "O -1.405 -2.420 -1.033", "O 0.926 -0.852 -3.934", "O 2.632 -3.290 -0.442", "H 1.204 0.438 3.399", "H 2.994 -1.204 3.278", "H 1.991 -0.341 1.231", "H 1.135 -0.685 -0.899", "H 0.635 2.678 0.983", "H 0.726 3.251 -0.723", "H 1.092 1.533 -0.327", "H -0.931 2.527 -2.330", "H -2.253 1.416 -1.818", "H -0.562 0.809 -1.931", "H -1.119 1.180 1.663", "H -2.378 0.663 0.483", "H -0.702 0.041 0.331", "H -2.867 2.961 -0.064", "H -1.541 4.069 -0.569", "H -1.635 3.497 1.136", "H -1.581 -2.334 -0.085", "H -0.470 -2.037 -1.153", "H 0.983 -1.107 -2.949", "H 1.588 -1.403 -4.375", "H 2.148 -3.678 0.301", "H 2.000 -2.583 -0.813"], "held point 1": ["F 0.484 -3.307 3.856", "Si -0.253 -2.316 2.801", "F 0.985 -1.560 2.066", "Si -1.445 -3.601 1.240", "H -0.949 -1.305 3.616", "O 1.289 1.447 2.268", "C 0.037 1.388 -1.347", "N 1.016 0.398 -1.906", "C 2.407 0.801 -1.519", "C 0.718 -0.963 -1.352", "C 0.900 0.367 -3.399", "O -2.309 -0.439 0.910", "O -1.303 1.667 2.079", "O -2.006 3.582 0.459", "H -2.889 -3.557 1.573", "H -1.201 -3.095 -0.130", "H -0.964 -5.004 1.339", "H 1.452 0.499 2.158", "H 0.263 2.375 -1.765", "H 0.140 1.400 -0.257", "H -0.975 1.074 -1.629", "H 2.471 0.818 -0.424", "H 3.109 0.068 -1.933", "H 2.607 1.797 -1.929", "H 0.805 -0.923 -0.261", "H 1.441 -1.675 -1.768", "H -0.301 -1.241 -1.642", "H 1.620 -0.362 -3.789", "H -0.123 0.073 -3.663", "H 1.122 1.369 -3.787", "H -1.915 0.379 1.368", "H -1.838 -0.504 0.067", "H -1.699 1.779 2.955", "H 0.276 1.533 2.213", "H -1.724 2.854 1.113", "H -1.250 4.185 0.418"], "intermediate 1": ["F -1.931 -2.099 -2.661", "Si -1.542 -2.484 -0.985", "F -1.129 -2.880 0.685", "Si -3.264 -1.018 -0.313", "H -1.795 -3.926 -1.251", "O 0.043 -1.917 -1.196", "C 1.883 1.425 -0.680", "N 0.496 1.946 -0.450", "C 0.561 3.397 -0.080", "C -0.313 1.787 -1.702", "C -0.145 1.174 0.663", "O 2.077 -0.824 2.630", "O -0.646 -1.416 2.968", "O 2.333 -2.103 0.228", "H -3.283 -0.681 1.139", "H -3.218 0.273 -1.057", "H -4.594 -1.626 -0.622", "H 1.477 -2.067 -0.271", "H 1.815 0.367 -0.957", "H 2.343 2.005 -1.489", "H 2.456 1.539 0.247", "H -0.460 3.757 0.092", "H 1.161 3.497 0.832", "H 1.026 3.948 -0.907", "H 0.175 2.351 -2.506", "H -0.359 0.722 -1.953", "H -1.320 2.177 -1.516", "H -1.163 1.554 0.810", "H 0.451 1.313 1.571", "H -0.166 0.116 0.382", "H 2.631 -1.304 3.264", "H 2.206 -1.297 1.769", "H 0.207 -1.557 -2.080", "H -0.837 -1.910 2.145", "H 2.514 -3.047 0.350", "H 0.309 -1.193 2.899"], "held point 2": ["F -1.749 1.550 -0.490", "Si -0.893 2.931 -0.544", "F -1.863 3.860 -1.456", "Si -0.688 3.888 1.575", "H 0.773 1.382 1.439", "O 0.423 2.742 -1.460", "C 0.602 -1.057 -2.073", "N 0.360 -2.068 -0.993", "C -0.970 -1.803 -0.353", "C 1.440 -1.963 0.042", "C 0.367 -3.445 -1.584", "O -2.983 0.207 1.896", "O 2.460 1.672 -0.212", "O -0.427 -0.176 2.888", "H -1.462 5.165 1.573", "H -1.261 3.007 2.616", "H 0.729 4.214 1.852", "H 1.253 2.329 -1.061", "H -0.195 -1.150 -2.820", "H 1.578 -1.261 -2.528", "H 0.591 -0.058 -1.625", "H -1.749 -1.893 -1.120", "H -0.960 -0.791 0.062", "H -1.128 -2.541 0.441", "H 2.405 -2.149 -0.443", "H 1.250 -2.713 0.819", "H 1.413 -0.955 0.471", "H -0.428 -3.504 -2.337", "H 0.186 -4.169 -0.781", "H 1.345 -3.621 -2.046", "H -2.796 0.647 1.053", "H -2.086 0.042 2.274", "H 2.678 0.794 -0.564", "H 1.793 1.487 0.559", "H -0.107 -1.057 2.637", "H 0.098 0.460 2.290"], "intermediate 2": ["F 2.306 2.507 0.195", "Si 1.401 2.657 1.532", "F 1.779 4.156 2.016", "Si 2.099 1.094 3.123", "H -3.120 -0.156 0.085", "O -0.148 2.648 1.125", "C -0.764 -1.265 -2.551", "N 0.327 -0.381 -2.025", "C 0.634 -0.754 -0.606", "C 1.557 -0.550 -2.864", "C -0.124 1.049 -2.080", "O -2.427 -2.422 0.720", "O -0.739 -1.595 2.700", "O -1.800 0.872 1.893", "H 1.203 1.171 4.303", "H 3.495 1.396 3.527", "H 2.031 -0.262 2.526", "H -0.807 1.910 1.421", "H -0.423 -2.306 -2.499", "H -1.655 -1.121 -1.930", "H -0.969 -0.981 -3.590", "H 1.461 -0.128 -0.255", "H -0.261 -0.584 0.001", "H 0.921 -1.812 -0.578", "H 1.874 -1.598 -2.808", "H 2.341 0.108 -2.470", "H 1.314 -0.279 -3.898", "H 0.677 1.681 -1.682", "H -0.335 1.306 -3.124", "H -1.029 1.149 -1.469", "H -2.752 -1.493 0.439", "H -3.220 -2.871 1.051", "H -1.316 -1.997 2.001", "H 0.167 -1.716 2.380", "H -2.355 0.484 1.128", "H -1.342 0.082 2.263"], "saddle 1": ["F 4.031 -1.775 -2.092", "Si 2.579 -1.447 -1.436", "F 1.882 -0.593 -2.634", "Si 1.396 -3.446 -1.172", "H 0.691 0.999 2.785", "O 2.770 -0.543 -0.147", "C -1.752 2.275 0.282", "N -0.954 1.625 -0.809", "C 0.459 2.125 -0.755", "C -0.967 0.138 -0.620", "C -1.555 1.964 -2.139", "O -1.514 -0.141 3.160", "O 1.766 -0.864 2.039", "O -0.567 -2.479 2.075", "H 1.482 -4.260 -2.411", "H -0.028 -3.137 -0.887", "H 1.967 -4.213 -0.036", "H 2.276 -0.703 0.867", "H -1.291 2.025 1.244", "H -2.778 1.893 0.236", "H -1.738 3.360 0.122", "H 0.876 1.877 0.228", "H 0.447 3.211 -0.905", "H 1.032 1.633 -1.548", "H -2.009 -0.203 -0.616", "H -0.422 -0.319 -1.453", "H -0.482 -0.100 0.332", "H -1.544 3.054 -2.258", "H -0.954 1.487 -2.923", "H -2.584 1.586 -2.163", "H -2.169 0.324 2.617", "H -0.659 0.366 3.012", "H 1.036 -1.521 1.983", "H 1.238 0.081 2.402", "H -1.027 -1.679 2.433", "H -0.934 -2.603 1.187"], "the products' complex": ["F 1.700 -0.534 -1.679", "Si 2.063 -1.736 -0.447", "F 2.410 -2.916 0.781", "Si 0.348 -3.148 -1.220", "H 0.754 -0.913 3.595", "O 1.755 -0.559 0.728", "C -3.432 1.259 0.095", "N -1.985 0.868 0.093", "C -1.565 0.513 -1.302", "C -1.784 -0.314 0.994", "C -1.156 2.016 0.587", "O 2.555 2.051 0.896", "O 3.640 -1.876 -1.008", "O 1.913 2.216 -1.834", "H -0.409 -2.648 -2.402", "H -0.657 -3.401 -0.146", "H 0.893 -4.486 -1.597", "H 2.172 2.334 -0.894", "H -4.022 0.410 -0.272", "H -3.723 1.512 1.121", "H -3.559 2.126 -0.564", "H -2.175 -0.332 -1.643", "H -0.505 0.238 -1.291", "H -1.726 1.386 -1.945", "H -2.101 -0.037 2.006", "H -0.722 -0.579 0.984", "H -2.391 -1.146 0.616", "H -1.313 2.871 -0.080", "H -1.476 2.262 1.606", "H -0.104 1.713 0.578", "H 2.305 1.095 0.848", "H 1.366 -1.331 3.768", "H 3.826 -1.306 -1.768", "H 1.787 -0.910 1.631", "H 1.808 1.247 -1.897", "H 3.510 2.053 1.061"], "saddle 2": ["F -0.210 1.747 3.611", "Si -1.253 1.084 2.508", "F -2.547 0.998 3.500", "Si -1.352 2.733 0.867", "H -2.682 0.482 1.155", "O -1.352 -2.444 0.910", "C 3.026 -0.400 -1.866", "N 2.073 -0.387 -0.710", "C 0.665 -0.386 -1.226", "C 2.305 0.843 0.116", "C 2.296 -1.605 0.137", "O -2.946 -0.975 -0.564", "O -2.352 0.436 -2.764", "O -0.503 -0.347 2.317", "H -2.730 3.292 0.860", "H -1.074 2.122 -0.454", "H -0.396 3.859 1.072", "H -1.879 -3.042 1.461", "H 2.840 -1.302 -2.460", "H 2.852 0.498 -2.470", "H 4.050 -0.405 -1.474", "H 0.510 -1.294 -1.820", "H 0.523 0.506 -1.846", "H -0.019 -0.368 -0.372", "H 1.618 0.820 0.968", "H 2.113 1.723 -0.508", "H 3.344 0.837 0.464", "H 2.119 -2.494 -0.480", "H 3.330 -1.590 0.501", "H 1.593 -1.577 0.977", "H -3.886 -1.212 -0.535", "H -2.813 -0.126 0.420", "H -1.790 1.154 -2.436", "H -2.582 -0.090 -1.945", "H -0.876 -1.102 1.782", "H -2.015 -1.990 0.301"]}, "notes_on_the_results": {"doubts": ["Another path's highest level is nearly as low, and its barrier differs by over 10 kJ/mol. Which of the two is taken is uncertain."]}, "run_times": ["search by a learned potential (OrbMol-v2) plus a model of solvation (36 atoms): 955 s on 32 vCPUs (Intel Xeon).", "convergence of saddles, with the descents to their ends, by B3LYP-D4 in C-PCM water, in PySCF, 6 runs (36 atoms): 1,110 to 2,550 s each on 16 vCPUs (AMD EPYC, Intel Xeon).", "relaxation of the lowest candidates by B3LYP-D4 in C-PCM water, in PySCF, 4 runs (36 atoms): 838 to 1,776 s each on 16 vCPUs (AMD EPYC).", "vibrations by B3LYP-D4 in C-PCM water, in PySCF, 8 runs (36 atoms): 767 to 1,643 s each on 32 vCPUs (AMD EPYC, Intel Xeon).", "def2-TZVPD single points in PySCF, in four functionals in SMD water, and in ωB97M-V also in C-PCM and a vacuum, 10 runs (36 atoms): 888 to 1,313 s each on 8 vCPUs (AMD EPYC, Intel Xeon).", "search by a learned potential (OrbMol-v2) plus a model of solvation, 4 runs (2 to 9 atoms): 10 to 184 s each on 4 vCPUs (AMD EPYC).", "relaxation of the lowest candidates by B3LYP-D4 in C-PCM water, in PySCF, 4 runs (2 to 9 atoms): 12 to 61 s each on 4 vCPUs (AMD EPYC).", "vibrations by B3LYP-D4 in C-PCM water, in PySCF, 4 runs (2 to 9 atoms): 4 to 85 s each on 4 vCPUs (AMD EPYC).", "search by a learned potential (OrbMol-v2) plus a model of solvation (28 atoms): 2,044 s on 16 vCPUs (AMD EPYC).", "relaxation of the lowest candidates by B3LYP-D4 in C-PCM water, in PySCF (28 atoms): 419 s on 8 vCPUs (AMD EPYC).", "vibrations by B3LYP-D4 in C-PCM water, in PySCF (28 atoms): 659 s on 16 vCPUs (AMD EPYC).", "def2-TZVPD single points in PySCF, in four functionals in SMD water, and in ωB97M-V also in C-PCM and a vacuum, 5 runs (2 to 28 atoms): 5 to 758 s each on 4 vCPUs (AMD EPYC)."]}